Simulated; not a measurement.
{"formula": "Ca2Ag2Zn3", "space_group": "C2/m", "property": "optical response and colour of a metal", "method": {"name": "r²SCAN", "program": "dft", "known_error": "In our tests on 21 metals, its reflectance near 633 nm missed the measured one by 4 percentage points in the median, but by 19 to 28 in copper, TiN and AuAl₂, and in an earlier test by 38 in VN."}, "notes": ["The spectrum is that of independent particles, without local fields or spin–orbit coupling. The free electrons' damping isn't calculated, but taken as 0.1 eV. The transitions between bands are smeared by 0.1 eV, and their lifetimes, which would smooth peaks and dips, are left out.", "A reflectance is a flat surface's at normal incidence, and the colour is that of its mirror reflection in daylight. They and ε are means over polarisations. The film is free-standing and has that mean ε, and the sunlight is AM1.5G. The sphere is far smaller than the wavelength, and a value for a range is a mean over photon energy.", "r²SCAN puts the filled d bands of Ag too high, so any transitions from them begin too low, in a true metal by some tenths of an eV.", "The lowest plasmon is taken as the first energy at which ε₁ rises through zero with an ε₂ under 2, or under 5 if that zero is sharp. The strongest peak of energy loss can lie far higher. Over 8 eV ε₁ often grazes zero, so the plasmon can be many eV wide, and another zero could have counted. Its energy hasn't been tested against measurement."], "structure": {"cell": {"a": 10.219, "b": 4.566, "c": 6.701, "beta": 112.92}, "sites": [["Ca", "4i", 0.3449, 0, 0.2413], ["Ag", "4i", 0.3669, 0, 0.7758], ["Zn", "2a", 0, 0, 0], ["Zn", "4i", 0.1, 0, 0.4199]], "relaxed_in": "r²SCAN", "starting_structure": "a calculated one from the Alexandria database"}, "values": {"unscreened_plasma_energy_of_free_electrons_eV": 5.29, "least_unscreened_plasma_energy_over_polarisations_eV": 4.27, "polarisation_of_plasmon_and_onset": "in the direction in which the crystal conducts best", "lowest_plasmon_eV": 10.38, "interband_onset_eV": null, "reflectance_percent": {"450 nm": 69, "550 nm": 74, "633 nm": 75, "650 nm": 75}, "permittivity_at_633_nm": {"ε1": -15, "ε2": 11}, "interband_ε2": {"0.5 eV": 104, "0.75 eV": 62, "1 eV": 40, "1.25 eV": 21, "1.5 eV": 16, "2 eV": 11, "3 eV": 4.3, "5 eV": 3.5}, "plasmonic_quality_−ε1/ε2_at_633_nm": 1.3, "colour_CIELAB": {"L*": 89, "a*": -1, "b*": 4, "C*": 4}, "sunlight_absorbed_by_an_opaque_piece_percent": 24, "daylight_through_a_10_nm_film_percent": 35, "width_of_hyperbolic_range_eV": 0.0, "absorption_of_a_small_sphere_in_water_um2_per_um3": {"400 to 700 nm": 27, "700 to 1350 nm": 3.5}, "mean_interband_ε2_from_800_to_2500_nm": 44}, "ground_state": {"method": "r²SCAN", "program": "dft", "energy_above_hull_meV_per_atom": 31, "magnetic_order": "none"}, "notes_on_the_results": {"notes": ["The free electrons' plasma energy is 5.29 eV (6.1 perpendicular to the ab plane, 5.3 along b and 4.3 along a). The plasmon is given for light polarised in the direction in which the crystal conducts best. With the transitions between bands, the lowest plasmon lies at 10.38 eV, where that polarisation's ε₁ rises through zero and ε₂, with the free electrons' part, is 0.88.", "Up to 8 eV, the mean ε₂ of the transitions between bands has a local peak of 4.5 at 4.1 eV. For light polarised in the direction in which the crystal conducts best, the ε₂ of the transitions between bands is already over 1 at 0.3 eV, the lowest energy that is looked at, so no onset is given. A clear window, in which it stays under 1 just above the plasmon, is looked for only where the plasmon lies under 5 eV.", "At 633 nm, by axis, ε is −18 + 10i at 40° from c, −15 + 12i along b and −11 + 13i at 17° from a. Depending on the polarisation, the reflectance runs from 69 to 80%, a contrast of 10 points by the unrounded values.", "The absorption of a small sphere of it in water has no strong, clear peak between 0.5 and 5 eV, but rises to 94 μm² per μm³ by 5 eV. The sphere's plasmon needs ε₁ near −3.5 and a small ε₂.", "From 4.90 eV to 5.34 eV, ε₁ is negative for one polarisation and positive for another, and that is the widest of several such stretches. But to count as hyperbolic it has to be larger in size than ε₂ in both, and no such range is 0.05 eV wide. Within that stretch it comes nearest at 5.00 eV, where ε is −1.8 + 4.1i along b and 0.15 + 3.0i nearly perpendicular to the bc plane."]}, "run_times": {"this_property": ["r²SCAN single point with independent-particle optics (7 atoms, 480 k-points, 240-point k-mesh for the optics, 101 bands, k·p interpolation between the k-points): 1.9 min on 4 vCPUs (AMD EPYC)."]}}